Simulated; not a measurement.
{"formula": "BaSr7Mn3Ti5O24", "space_group": "Cm", "property": "orbital make-up of the electronic states", "method": {"name": "r²SCAN+U (U = 1.7 eV on Mn and 1.4 eV on Ti), with Löwdin's projections of the states", "program": "our DFT code", "known_error": "In our tests on eleven compounds of Cr to Ni, VASP's U, which acts on other orbitals than our DFT code's, gave the d states 1 to 9 points more of the valence edge, in one made the lowest empty state another band's, and moved the d states' centre up by up to 0.4 eV and the anion's p down by up to 0.6 in the five where those were compared, while another choice of orbitals often changes a share by 10 to 60% of itself."}, "notes": ["Our DFT code projects the states on free atoms' orbitals, made orthogonal by Löwdin's method, and our own script averages over energy, so counts and shares are approximate.", "A shell's centre is the mean energy of the middle 80% of its filled states, over all its element's atoms, and its marks are the means around their 10% and 90% points. Its count includes its share of the bonds, so a formally empty shell has one too.", "What a shell has below the lowest energy that is counted, as in the 2s bands of N, O and F, is left out, so its count can be short.", "Energies are from the valence-band top, and states are counted down to −12 eV, or −17 for Ba 5p. A shell may have gaps between its marks, so its centre is a mean and needn't be a level. Weight in a distant band can pull a mark far out, and the centre too.", "The U lowers the filled states of the shell that it acts on and raises the empty ones, so these figures depend on its size.", "The shares of the highest filled and the lowest empty state are means over any states that are degenerate with them. Those within 0.3 eV can differ, since a flatter band nearby can outweigh that state.", "The rest of the states lies in shells that aren't named, such as most elements' outer s, or in no orbital, as between the atoms. Most metals' empty p shells aren't projected on, so their neighbours' counts and shares take in part of that weight.", "The empty d shells of Ba and Sr are projected on for the shares, and not for the counts.", "The d shells of Ba and Sr are wide enough to take in part of the neighbours' states, so their weight in the filled states can be too high.", "These states are calculated without spin–orbit coupling, which would split Ba 5p.", "The remaining notes are on the crystal's structure and ground state.", "In our tests on oxides, the gap in r²SCAN with a U missed measured ones by 0.5 eV on average, and was about as often too wide as too narrow.", "r²SCAN+U can choose the wrong magnetic order, or give one to a crystal that really has none."], "structure": {"cell": {"a": 10.983, "b": 10.981, "c": 7.757, "beta": 90.01}, "sites": [["Ba", "2a", 0, 0, 0.0001], ["Sr", "2a", 0.0002, 0, 0.4914], ["Sr", "2a", 0.4969, 0, 0.0005], ["Sr", "2a", 0.4971, 0, 0.4918], ["Sr", "4b", 0.2489, 0.2482, 0.0012], ["Sr", "4b", 0.2488, 0.2486, 0.4919], ["Mn", "2a", 0.25, 0, 0.2471], ["Mn", "4b", 0.4983, 0.2487, 0.2471], ["Ti", "2a", 0.2498, 0, 0.7438], ["Ti", "2a", 0.7464, 0, 0.2474], ["Ti", "2a", 0.7475, 0, 0.7452], ["Ti", "4b", 0.4987, 0.2488, 0.7441], ["O", "2a", 0.2506, 0, 0.4916], ["O", "2a", 0.252, 0, 1.0024], ["O", "2a", 0.7456, 0, 0.9983], ["O", "2a", 0.7481, 0, 0.495], ["O", "4b", 0.1213, 0.3736, 0.2481], ["O", "4b", 0.1231, 0.3753, 0.7452], ["O", "4b", 0.1257, 0.1263, 0.743], ["O", "4b", 0.1266, 0.1268, 0.2517], ["O", "4b", 0.3727, 0.3732, 0.7438], ["O", "4b", 0.3743, 0.3709, 0.2499], ["O", "4b", 0.3743, 0.1242, 0.746], ["O", "4b", 0.3744, 0.1242, 0.2473], ["O", "4b", 0.4993, 0.2466, 1.0019], ["O", "4b", 0.4985, 0.2487, 0.4918]], "relaxed_in": "r²SCAN+U (U = 1.7 eV on Mn and 1.4 eV on Ti)", "starting_structure": "a calculated one from the Materials Project"}, "values": {"filled_shells": {"Ba 5p": {"electrons_per_atom": 5.9, "centre_eV": -10.07, "lower_mark_eV": -10.1, "upper_mark_eV": -7.5}, "Mn 3d": {"electrons_per_atom": 4.8, "centre_eV": -4.25, "lower_mark_eV": -5.3, "upper_mark_eV": -1.3}, "Ti 3d": {"electrons_per_atom": 1.9, "centre_eV": -3.4, "lower_mark_eV": -4.6, "upper_mark_eV": -1.7}, "O 2p": {"electrons_per_atom": 5.1, "centre_eV": -2.33, "lower_mark_eV": -4.5, "upper_mark_eV": -0.6}}, "shares_within_0.3_eV_of_the_valence_band_top_percent": {"O 2p": 97, "Sr 4d": 1, "the rest": 1}, "shares_within_0.3_eV_of_the_conduction_band_bottom_percent": {"Mn 3d": 73, "O 2p": 16, "Ti 3d": 2, "the rest": 9}, "shares_of_the_highest_filled_state_percent": {"O 2p": 99, "the rest": 1}, "shares_of_the_lowest_empty_state_percent": {"Mn 3d": 79, "O 2p": 10, "Ti 3d": 1, "the rest": 10}}, "ground_state": {"method": "r²SCAN+U", "program": "our DFT code", "energy_above_hull_meV_per_atom": 21, "magnetic_order": "antiferromagnetic"}, "notes_on_the_results": {"notes": ["The highest energy at which Ba 5p holds most of the states is −10.02 eV, and the next band begins 4.30 eV above that."]}, "run_times": {"this_property": ["Our DFT code, r²SCAN+U single point with density of states, 2 runs (80 atoms, 48 k-points, 196-point k-mesh for the density of states, spin-polarised): 39 to 42 min each on 16 vCPUs (AMD EPYC).", "Of these, the runs added for the analysis of the shells (methods run: r²SCAN+U) used 10 vCPU-hours.", "Of these, the runs added for the analysis of the band edges (methods run: r²SCAN+U) used 11 vCPU-hours.", "A calculation may also rest on runs that weren't added for it."]}}